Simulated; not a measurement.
{"material": "amorphous SiO₂/largely crystalline HfO₂ with an oxide layer of 75% Nb and 25% Y", "family": "dipole layers between amorphous silica and largely crystalline hafnia", "design": {"dopant": "Y", "codopant": "Nb", "share": 75}, "added_cations_1e14_per_cm2": {"Nb": 5.44, "Y": 1.81}, "method": "Learned potentials made this structure. NEP89 quenched the two films, and PET-MAD relaxed them, and then, with every mass set to 25 u, melted the middle of the stack at 5000 K, held it at 3200 K for 4.5 ps, cooled it to 1400 K in 9 ps and then to 100 K, and relaxed it. r²SCAN at 500 eV (PAW, Γ point, dipole correction) then relaxed it for up to 12 steps, towards 0.12 eV/Å. Atoms tagged 0 stayed where the potentials put them, and those tagged 2 moved as one body. The undoped stacks' and crystalline oxides' values were calculated beforehand in the DFT code, with the same PAW files. A threshold shift is the vacuum step of a blank, which is the same stack with a layer of HfO₂, less this stack's.", "check_against_measurements": "This method missed its check: for six elements, differences between mean shifts were 0.32 V off, where 0.25 was allowed and predicting no change gives 0.44. That supports a large change's direction, and not its size. The other quantities are unchecked. No measured shift was compared for Nb. Measured with Y alone, in other stacks: −0.14 V for 0.1 nm of its oxide, and −0.22 V for 0.7 nm (Zheng et al., IEEE Transactions on Electron Devices, 2022).", "limits": "There is no silicon channel, gate metal or fixed charge, and the layer was put at the interface by hand. The potentials have no explicit long-range electrostatics. PET-MAD's energies favour large dipoles more than r²SCAN's do, so it probably exaggerates differences between layers. The slab's free faces can set its gap. The melt's height is fixed by an assumed volume for each oxide, which the added thickness mostly repeats.", "note": "This is one small glass. Its step scatters from glass to glass by 0.6 to 1.2 V, depending on the layer, so only the mean of many is a prediction. A state's shares are as the DFT code divides it among the atoms, and another division would give other shares.", "zero_of_the_shifts": "The blank only adds HfO₂ to HfO₂, which should shift nothing, yet its vacuum step lies 0.26 ± 0.05 V from that of the stack with no layer, for an unknown cause. So the zero of these shifts is unsure by about that much, and those from the blank were mostly more negative than the measured ones. This layer's mean shift is negative from the blank and positive from the stack with no layer, so the calculation doesn't show which way it moves a threshold.", "threshold_shift_of_all_cells_V": {"mean": -0.268, "standard_error": 0.062, "cells": 126, "mean_from_the_stack_with_no_layer": 0.007}, "r2SCAN": {"vacuum_step_hafnia_less_silica_eV": -1.104, "slab_gap_eV": 3.235, "highest_filled_state_shares": {"O": 0.95, "Si": 0.0, "Hf": 0.05, "Nb": 0.0, "Y": 0.0}, "lowest_empty_state_shares": {"O": 0.33, "Si": 0.0, "Hf": 0.06, "Nb": 0.61, "Y": 0.0}, "threshold_shift_V": -0.324, "largest_force_left_eV_per_angstrom": 0.1, "dopants": {"Nb": {"effective_coordination_number": 5.01, "oxygen_bond_angstrom": 1.935, "share_of_its_oxygens_on_Si": 0.18, "share_of_its_oxygens_on_Hf": 0.71}, "Y": {"effective_coordination_number": 6.24, "oxygen_bond_angstrom": 2.309, "share_of_its_oxygens_on_Si": 0.14, "share_of_its_oxygens_on_Hf": 0.93}}, "Si_O_Si_bridges": 42, "oxygens_on_one_Si": 12, "O_O_bonds": 0}, "structure_from_the_learned_potentials": {"cell_angstrom": [10.5, 10.5, 30.0], "elements": "O Si Si Si O O O Si O O O Si Si O Si O Si Si Si O Si O O Si O O O Si Si O O O O O Si O O Si O O Si O O O O Si O O Si O O O O Si O Si O O O Si Si O O Si O O O O O O O O O O O O O O O Hf O O O Hf O O O Hf O O Hf O Hf O O O O Hf O O O Hf O O Hf O O Hf Hf Hf O O O Hf O Hf O O O O O Hf Hf Hf Hf O O O Hf Hf O O Hf O O O Hf Hf Hf O Hf O O O O Nb Y O Nb Nb Nb O O O O O O O Nb O O O O O Nb O O O O Y", "tags": "00111100000110111001000110100110001110100111110011010100111110001101111012212111111212121221211121122221122121122121221212122111122212221121222111111111111111111111111111", "positions_angstrom": [[3.377, 3.662, 6.056], [4.443, 4.417, 7.04], [7.011, 6.26, 9.319], [4.854, 0.622, 14.177], [8.19, 7.072, 12.859], [0.055, 6.453, 11.858], [4.053, 10.207, 8.505], [3.452, 9.07, 7.502], [10.32, 10.194, 5.87], [0.429, 7.787, 7.153], [9.6, 4.135, 7.367], [6.339, 1.329, 11.775], [5.148, 0.368, 9.45], [0.727, 4.237, 5.412], [5.576, 4.341, 11.469], [5.152, 0.396, 11.089], [0.589, 7.961, 11.531], [1.226, 7.245, 8.501], [0.24, 4.218, 8.486], [3.15, 1.484, 19.094], [5.361, 7.169, 6.984], [0.87, 9.965, 8.324], [9.397, 2.346, 5.379], [8.381, 8.658, 12.541], [0.311, 1.169, 10.422], [4.699, 8.564, 6.598], [8.398, 6.805, 17.131], [9.644, 3.925, 5.78], [10.428, 0.563, 9.0], [4.083, 3.878, 11.106], [9.139, 10.103, 9.342], [4.219, 6.012, 6.917], [7.773, 5.666, 8.012], [6.551, 6.678, 5.992], [0.911, 2.632, 10.748], [4.554, 2.233, 14.491], [10.43, 3.665, 9.941], [0.819, 9.331, 6.824], [6.191, 0.814, 13.281], [2.749, 7.837, 8.339], [1.814, 3.294, 6.259], [7.448, 8.99, 11.235], [3.496, 10.47, 13.557], [9.082, 9.516, 16.414], [6.105, 5.283, 10.274], [6.567, 1.105, 17.269], [6.019, 4.172, 6.647], [0.948, 5.666, 8.597], [7.78, 10.167, 10.147], [4.938, 1.946, 9.264], [9.992, 1.498, 7.746], [9.877, 8.963, 11.991], [1.41, 1.772, 5.848], [3.828, 3.012, 9.762], [2.364, 9.515, 6.374], [7.235, 5.285, 6.502], [7.759, 0.999, 11.085], [5.298, 10.075, 15.32], [0.799, 7.909, 9.933], [10.141, 3.661, 13.254], [8.98, 6.054, 11.835], [4.112, 3.984, 8.564], [5.928, 7.349, 8.512], [10.37, 1.303, 6.165], [8.305, 6.413, 10.354], [0.39, 4.502, 14.424], [1.483, 3.366, 7.857], [8.108, 9.514, 13.914], [6.59, 10.269, 9.042], [0.85, 3.119, 12.259], [5.48, 4.996, 12.952], [8.346, 4.826, 5.386], [1.399, 6.573, 20.774], [3.416, 5.361, 22.804], [10.415, 0.11, 22.801], [8.701, 1.375, 20.888], [6.915, 7.888, 22.614], [5.369, 3.862, 20.329], [6.764, 10.015, 17.703], [3.41, 8.752, 20.397], [5.347, 6.625, 21.047], [1.662, 2.004, 21.057], [6.206, 7.332, 18.725], [10.416, 3.887, 24.189], [5.199, 1.499, 20.989], [8.664, 2.593, 24.561], [10.486, 1.768, 18.8], [1.665, 1.224, 23.083], [2.097, 2.032, 16.78], [5.165, 7.846, 24.569], [3.416, 3.886, 24.186], [0.08, 9.177, 18.575], [5.167, 1.223, 23.083], [10.08, 1.785, 16.238], [1.432, 4.663, 17.136], [2.682, 9.84, 16.1], [3.414, 2.634, 22.6], [1.564, 5.84, 15.416], [0.392, 4.329, 19.504], [1.669, 5.033, 24.62], [3.415, 0.108, 22.798], [8.665, 6.479, 23.101], [1.665, 2.593, 24.554], [8.518, 3.863, 20.509], [7.101, 9.279, 15.798], [8.666, 10.29, 24.617], [10.416, 5.363, 22.808], [10.42, 8.182, 20.425], [10.414, 9.143, 24.196], [3.567, 2.701, 20.527], [5.031, 1.569, 17.097], [5.166, 2.592, 24.555], [10.408, 2.638, 22.602], [8.867, 5.303, 19.189], [5.166, 5.032, 24.619], [10.182, 7.874, 17.046], [10.406, 7.89, 22.614], [8.663, 7.847, 24.576], [1.559, 9.284, 20.809], [6.914, 2.636, 22.601], [6.401, 4.591, 15.617], [8.665, 1.226, 23.086], [6.909, 2.537, 20.467], [5.168, 6.475, 23.097], [6.917, 3.885, 24.189], [8.615, 6.647, 20.809], [5.27, 9.332, 20.733], [9.292, 4.115, 17.48], [9.365, 0.69, 14.8], [3.416, 9.141, 24.192], [6.918, 5.361, 22.806], [1.667, 10.288, 24.614], [10.329, 2.698, 20.581], [5.164, 10.288, 24.615], [1.663, 7.847, 24.568], [8.667, 5.034, 24.621], [6.788, 8.139, 20.491], [4.991, 5.612, 19.396], [6.916, 9.141, 24.195], [3.397, 7.058, 19.231], [1.666, 6.476, 23.097], [6.916, 0.108, 22.801], [3.413, 7.886, 22.612], [1.78, 7.032, 17.31], [6.034, 7.606, 15.961], [1.746, 5.843, 18.995], [3.835, 7.98, 16.976], [6.342, 2.941, 11.717], [4.949, 4.087, 14.537], [6.621, 6.027, 16.937], [2.174, 9.236, 14.23], [3.544, 9.567, 18.486], [10.354, 6.701, 18.817], [9.0, 4.543, 12.416], [9.371, 2.298, 13.689], [1.828, 8.403, 12.469], [7.262, 1.859, 18.533], [7.457, 1.05, 15.879], [0.29, 3.046, 17.374], [8.552, 9.172, 20.248], [0.569, 10.191, 14.349], [2.843, 7.528, 14.896], [6.919, 4.964, 18.556], [2.378, 2.438, 10.104], [3.278, 0.792, 17.395], [3.081, 4.522, 19.516], [4.724, 5.797, 17.32], [0.232, 7.302, 15.238], [3.412, 4.867, 14.944], [8.969, 0.115, 18.673]]}, "structure_after_r2SCAN": {"cell_angstrom": [10.5, 10.5, 30.0], "elements": "O Si Si Si O O O Si O O O Si Si O Si O Si Si Si O Si O O Si O O O Si Si O O O O O Si O O Si O O Si O O O O Si O O Si O O O O Si O Si O O O Si Si O O Si O O O O O O O O O O O O O O O Hf O O O Hf O O O Hf O O Hf O Hf O O O O Hf O O O Hf O O Hf O O Hf Hf Hf O O O Hf O Hf O O O O O Hf Hf Hf Hf O O O Hf Hf O O Hf O O O Hf Hf Hf O Hf O O O O Nb Y O Nb Nb Nb O O O O O O O Nb O O O O O Nb O O O O Y", "tags": "00111100000110111001000110100110001110100111110011010100111110001101111012212111111212121221211121122221122121122121221212122111122212221121222111111111111111111111111111", "positions_angstrom": [[3.377, 3.662, 6.056], [4.443, 4.417, 7.04], [7.007, 6.275, 9.314], [4.797, 0.774, 14.088], [8.155, 7.062, 12.84], [0.042, 6.481, 11.884], [4.053, 10.207, 8.505], [3.452, 9.07, 7.502], [10.32, 10.194, 5.87], [0.429, 7.787, 7.153], [9.6, 4.135, 7.367], [6.42, 1.427, 11.698], [5.172, 0.376, 9.414], [0.727, 4.237, 5.412], [5.62, 4.329, 11.403], [5.233, 0.461, 11.05], [0.548, 7.991, 11.521], [1.226, 7.245, 8.501], [0.24, 4.218, 8.486], [3.213, 1.41, 19.213], [5.361, 7.169, 6.984], [0.87, 9.965, 8.324], [9.397, 2.346, 5.379], [8.313, 8.65, 12.513], [0.31, 1.155, 10.424], [4.699, 8.564, 6.598], [8.103, 6.976, 17.086], [9.644, 3.925, 5.78], [10.428, 0.563, 9.0], [4.142, 3.767, 11.116], [9.149, 10.081, 9.32], [4.219, 6.012, 6.917], [7.773, 5.666, 8.012], [6.551, 6.678, 5.992], [0.9, 2.622, 10.748], [4.369, 2.324, 14.528], [10.424, 3.654, 9.935], [0.819, 9.331, 6.824], [6.137, 1.169, 13.244], [2.749, 7.837, 8.339], [1.814, 3.294, 6.259], [7.407, 8.933, 11.171], [3.461, 10.592, 13.445], [8.96, 9.546, 16.387], [6.027, 5.386, 10.264], [6.415, 1.116, 17.249], [6.019, 4.172, 6.647], [0.948, 5.666, 8.597], [7.791, 10.135, 10.129], [4.908, 1.929, 9.164], [9.992, 1.498, 7.746], [9.813, 8.968, 11.976], [1.41, 1.772, 5.848], [3.826, 2.982, 9.739], [2.364, 9.515, 6.374], [7.235, 5.285, 6.502], [7.839, 0.919, 11.128], [5.339, 10.156, 15.107], [0.781, 7.909, 9.928], [10.081, 3.598, 13.236], [8.974, 6.048, 11.837], [4.112, 3.984, 8.564], [5.928, 7.349, 8.512], [10.37, 1.303, 6.165], [8.309, 6.375, 10.348], [0.301, 4.403, 14.44], [1.483, 3.366, 7.857], [7.982, 9.521, 13.863], [6.62, 10.295, 9.007], [0.821, 3.094, 12.264], [5.525, 4.885, 12.926], [8.346, 4.826, 5.386], [1.117, 6.483, 20.804], [3.201, 5.31, 22.861], [10.2, 0.06, 22.858], [8.484, 1.311, 20.939], [6.7, 7.838, 22.671], [5.171, 3.811, 20.299], [6.578, 10.009, 17.647], [3.159, 8.768, 20.422], [5.164, 6.552, 21.093], [1.455, 1.944, 21.062], [5.936, 7.359, 18.757], [10.201, 3.836, 24.247], [5.005, 1.479, 21.086], [8.449, 2.543, 24.618], [10.157, 1.749, 18.792], [1.45, 1.173, 23.141], [1.903, 2.039, 17.025], [4.95, 7.795, 24.627], [3.201, 3.835, 24.244], [-0.178, 9.128, 18.646], [4.952, 1.172, 23.141], [9.998, 1.872, 16.15], [1.221, 4.656, 17.167], [2.77, 9.96, 16.022], [3.199, 2.584, 22.658], [1.36, 5.813, 15.434], [0.171, 4.254, 19.525], [1.454, 4.983, 24.678], [3.2, 0.057, 22.855], [8.451, 6.428, 23.158], [1.45, 2.542, 24.612], [8.304, 3.795, 20.569], [6.955, 9.242, 15.773], [8.451, 10.239, 24.675], [10.201, 5.312, 22.866], [10.156, 8.116, 20.471], [10.2, 9.092, 24.254], [3.373, 2.696, 20.599], [4.878, 1.547, 17.027], [4.951, 2.542, 24.613], [10.193, 2.588, 22.66], [8.633, 5.235, 19.283], [4.951, 4.982, 24.677], [9.959, 7.853, 17.058], [10.192, 7.839, 22.672], [8.448, 7.796, 24.633], [1.305, 9.203, 20.876], [6.699, 2.586, 22.658], [6.174, 4.674, 15.682], [8.45, 1.176, 23.144], [6.686, 2.471, 20.529], [4.953, 6.424, 23.155], [6.702, 3.835, 24.246], [8.42, 6.599, 20.868], [5.036, 9.302, 20.778], [9.039, 4.145, 17.501], [9.241, 0.685, 14.822], [3.201, 9.091, 24.25], [6.703, 5.311, 22.863], [1.452, 10.238, 24.672], [10.116, 2.616, 20.616], [4.95, 10.238, 24.673], [1.448, 7.796, 24.625], [8.452, 4.984, 24.679], [6.536, 8.102, 20.56], [4.755, 5.588, 19.43], [6.701, 9.09, 24.253], [3.141, 7.039, 19.325], [1.451, 6.425, 23.155], [6.702, 0.058, 22.858], [3.198, 7.836, 22.67], [1.553, 7.033, 17.348], [5.738, 7.663, 15.979], [1.51, 5.817, 19.034], [3.582, 7.98, 17.015], [6.539, 3.008, 11.38], [4.807, 4.161, 14.524], [6.374, 6.124, 17.0], [2.144, 9.356, 14.166], [3.214, 9.536, 18.509], [10.094, 6.641, 18.818], [8.99, 4.536, 12.405], [9.29, 2.234, 13.616], [1.784, 8.507, 12.424], [7.032, 1.825, 18.581], [7.386, 1.095, 15.921], [0.037, 3.082, 17.416], [8.3, 9.12, 20.312], [0.497, 10.162, 14.41], [2.531, 7.636, 14.933], [6.709, 5.024, 18.597], [2.368, 2.444, 10.103], [3.136, 0.811, 17.462], [2.853, 4.497, 19.55], [4.471, 5.834, 17.37], [-0.109, 7.08, 15.306], [3.277, 5.014, 14.845], [8.712, 0.057, 18.73]]}, "run_times": ["melt and quench of 2 cells with the learned potential PET-MAD, 64 runs (170 atoms): 3,307 to 7,091 s each on 4 vCPUs (AMD EPYC, Intel Xeon).", "r²SCAN relaxation, 127 runs (170 atoms): 112 to 1,051 s each on 16 vCPUs (AMD EPYC, Intel Xeon).", "HSE06 single point, 4 runs (170 atoms): 429 to 949 s each on 16 vCPUs (AMD EPYC, Intel Xeon)."]}